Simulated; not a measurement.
{"formula": "Ca5Al2Sb6", "space_group": "Pbam", "property": "point defect", "of": {"defect": "Sn on Sb's site", "site": ["Sb", "4h", 0.0241, 0.4002, 0.5]}, "method": {"name": "r²SCAN+rVV10 supercell at one k-point, searched from several starting structures in PBEsol, corrected for its size, and set against HSE06's band edges", "program": "VASP 6.6.1, with our DFT code for the band edges and the permittivity, and pydefect 0.10.1 for the correction", "known_error": "Twenty-four acceptors' levels were 0.26 eV from measured ones on average, and mostly too deep; formation energies were 0.5 eV off for Schottky and Frenkel pairs, nearly all in halides, and a like calculation of neutral oxygen vacancies was 0.8 eV off."}, "notes": ["Only the nearest neighbours are listed, so longer bonds may be left out."], "caution": "Some of these results are doubtful; see the notes after them.", "values": {"host_band_gap_eV": 0.63, "stable_charges": [0, -1], "transition_levels": [{"charges": "0/-1", "above_valence_band_eV": 0.28, "below_conduction_band_eV": 0.35}], "formation_energy_with_fermi_level_at_valence_band_top_eV": {"+1": 0.42, "0": 0.38, "-1": 0.67}, "formation_energy_with_fermi_level_in_mid_gap_eV": 0.35, "growth_for_these_energies": {"favours_the_defect": "most", "chemical_potentials_from_elements_at_0_K_eV": {"Sn": 0.0, "Sb": -0.38}, "in_equilibrium_with": ["elemental Sn", "solid AlSb from the Materials Project", "solid Ca₃AlSb₃ from the Materials Project"]}, "unpaired_electrons": {"0": 1, "-1": 0}, "capture_of_a_carrier": {"charge_before": 0, "captures": "electron", "zero_phonon_line_eV": 0.35, "relaxation_energy_eV": 0.14, "mean_phonon_energy_meV": 24, "huang_rhys_factor": 5.6, "classical_barrier_to_nonradiative_capture_eV": 0.08, "emission_peak_if_radiative_eV": 0.21, "emission_width_at_300_K_eV": 0.2}}, "structure": {"cell": {"a": 12.033, "b": 14.018, "c": 4.456}, "sites": [["Ca", "2a", 0, 0, 0], ["Ca", "4g", 0.0922, 0.2477, 0], ["Ca", "4g", 0.1742, 0.513, 0], ["Al", "4h", 0.169, 0.7117, 0.5], ["Sb", "4g", 0.1612, 0.8212, 0], ["Sb", "4h", 0.0241, 0.4002, 0.5], ["Sb", "4h", 0.1562, 0.0939, 0.5]], "relaxed_in": "r²SCAN+rVV10", "starting_structure": "a calculated one from the Materials Project"}, "ground_state": {"method": "r²SCAN+rVV10", "program": "our DFT code", "energy_above_hull_meV_per_atom": 0, "magnetic_order": "none"}, "notes_on_the_results": {"notes": ["Charges from +1 to −1 were calculated, in a supercell of 78 atoms whose images lie 12.0 Å apart. There, at one mean-value k-point, away from Γ, VASP relaxed ten defect structures with PBEsol, and then, with r²SCAN+rVV10, the best at each charge that the defect held. A relaxation stops, often at its first step in the second functional, once it is predicted to gain under 4 meV more in the first or 8 meV in the second, and that gain is counted. One that runs out of steps may have up to 50 meV left. The size correction (after Kumagai and Oba) uses a static permittivity of 15.3 to 18.9 by axis, from our DFT code's perturbation theory with r²SCAN. That functional gives this crystal a direct gap of only 0.39 eV, so the permittivity is a rough one, from a coarse k-mesh that avoids the points of high symmetry. Of three sites it is on the one that is lowest at a charge of −1, by 0.48 and 0.67 eV in PBEsol. Its other charges were started only there, and on another site its levels may differ.", "Aligned by the mean electrostatic potential, HSE06's valence-band top lies 0.15 eV below r²SCAN+rVV10's, and its conduction-band bottom 0.12 eV above r²SCAN+rVV10's, whose gap is 0.36 eV with the supercell's settings. These values leave out spin–orbit coupling, which narrows the ground state's gap by 0.06 eV. Unless it is said below, a deep level stays put while those edges move, so its depth changes by that edge's shift.", "No positive state was found to be stable in the gap (though the crossing (+1/0) lies only 0.03 eV inside the valence band).", "At a charge of −1, it has 1 Al at 2.77 Å, 1 Sb at 2.87 Å and 4 Ca at 3.15 to 3.23 Å, where Sb had 1 Al at 2.80 Å, 1 Sb at 2.86 Å and 4 Ca at 3.20 to 3.28 Å. At a charge of 0, with one unpaired electron and 32% of the atoms' spin on one Sn, it has 1 Al at 2.78 Å, 1 Sb at 2.83 Å and 4 Ca at 3.19 to 3.28 Å, where Sb had 1 Al at 2.80 Å, 1 Sb at 2.86 Å and 4 Ca at 3.20 to 3.28 Å.", "At a charge of 0 the defect can capture an electron from the conduction-band bottom, which frees 0.35 eV. The atoms then move, by 1.5 amu^½ Å in mass-weighted distance, and give 0.14 eV to phonons, so the emission peaks at 0.21 eV. Of that relaxation, 0.05 eV is the correction for the cell's size, mostly for the ions' polarisation beyond it. The motion and its forces are only those within the cell. By the forces that set off that motion, the phonons' mean energy is 24 meV, and so the Huang–Rhys factor is 5.6. That makes the band 0.13 eV wide at half its height in the cold, and 0.20 eV at 300 K. The two states' parabolas cross 0.08 eV up, which is the classical barrier to capture without light. Any error in HSE06's gap passes into these energies. Stiff modes rule the phonons' mean energy, so the Huang–Rhys factor is a lower bound. In our tests in GaN, this method's emission peaks were 0.15 to 0.9 eV too low.", "The remaining notes are on the crystal's structure and ground state.", "The ground state's band edges weren't searched for again with spin–orbit coupling, so its gap with that may be too wide.", "In r²SCAN+rVV10, a gap as narrow as this crystal's is often half the real one, or less."]}, "run_times": {"this_property": ["Our DFT code, r²SCAN single point, 2 runs (26 atoms): 22 s (12 k-points) and 56 s (81 k-points) on 4 vCPUs (Intel Xeon).", "Our DFT code, r²SCAN single point with band energies (26 atoms, 40 k-points, bands at 71 k-points): 4 s on one H100 GPU.", "Our DFT code, r²SCAN single point with band energies, 2 runs (26 atoms, 40 k-points): 28 s (bands at 12 k-points) and 73 s (bands at 7 k-points) on 4 vCPUs.", "Our DFT code, HSE06 single point with band energies (26 atoms, 12 k-points, bands at 2 k-points): 4.8 min on 32 vCPUs (Intel Xeon).", "Our DFT code, r²SCAN single point with band energies (26 atoms, 32 k-points, bands at 4 k-points): 11 s on 16 vCPUs (Intel Xeon).", "Our DFT code, r²SCAN DFPT permittivity and Born charges with their ground state (26 atoms, 12 k-points): 5.2 min on 16 vCPUs (AMD EPYC).", "Our DFT code, r²SCAN DFPT Γ-point phonons with their ground state (26 atoms, 12 k-points): 36 min on 16 vCPUs (Intel Xeon).", "pydefect, finite-size charge corrections, 12 runs: 2 s each on 4 vCPUs (Intel Xeon), summing to 24 s.", "Its runs, timed or not, include those on the perfect crystal, and any on an element, but not those behind its hull of competing phases."]}}